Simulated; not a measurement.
{"formula": "Cu4ZnAl3", "space_group": "Pmma", "property": "optical response and colour of a metal", "method": {"name": "r²SCAN", "program": "dft", "known_error": "In our tests on 21 metals, its reflectance near 633 nm missed the measured one by 4 percentage points in the median, but by 19 to 28 in copper, TiN and AuAl₂, and in an earlier test by 38 in VN."}, "notes": ["The spectrum is that of independent particles, without local fields or spin–orbit coupling. The free electrons' damping isn't calculated, but taken as 0.1 eV. The transitions between bands are smeared by 0.1 eV, and their lifetimes, which would smooth peaks and dips, are left out.", "A reflectance is a flat surface's at normal incidence, and the colour is that of its mirror reflection in daylight. They and ε are means over polarisations. The film is free-standing and has that mean ε, and the sunlight is AM1.5G. The sphere is far smaller than the wavelength, and a value for a range is a mean over photon energy.", "r²SCAN puts the filled d bands of Cu too high, so any transitions from them begin too low, in a true metal by some tenths of an eV.", "The lowest plasmon is taken as the first energy at which ε₁ rises through zero with an ε₂ under 2, or under 5 if that zero is sharp. The strongest peak of energy loss can lie far higher. Over 8 eV ε₁ often grazes zero, so the plasmon can be many eV wide, and another zero could have counted. Its energy hasn't been tested against measurement."], "values": {"unscreened_plasma_energy_of_free_electrons_eV": 6.58, "least_unscreened_plasma_energy_over_polarisations_eV": 6.35, "polarisation_of_plasmon_and_onset": "none, as they are those of the mean ε", "lowest_plasmon_eV": 16.19, "interband_onset_eV": null, "reflectance_percent": {"450 nm": 73, "550 nm": 70, "633 nm": 68, "650 nm": 67}, "permittivity_at_633_nm": {"ε1": -8.2, "ε2": 40}, "interband_ε2": {"0.5 eV": 57, "0.75 eV": 28, "1 eV": 16, "1.25 eV": 21, "1.5 eV": 35, "2 eV": 39, "3 eV": 14, "5 eV": 6.1}, "plasmonic_quality_−ε1/ε2_at_633_nm": 0.2, "colour_CIELAB": {"L*": 87, "a*": -1, "b*": -2, "C*": 2}, "sunlight_absorbed_by_an_opaque_piece_percent": 30, "daylight_through_a_10_nm_film_percent": 11, "width_of_hyperbolic_range_eV": 0.0, "absorption_of_a_small_sphere_in_water_um2_per_um3": {"400 to 700 nm": 8.5, "700 to 1350 nm": 4.3}, "mean_interband_ε2_from_800_to_2500_nm": 26}, "structure": {"cell": {"a": 8.457, "b": 5.464, "c": 4.44}, "sites": [["Cu", "4g", 0, 0.2515, 0], ["Cu", "4k", 0.25, 0.2505, 0.3751], ["Zn", "2c", 0, 0, 0.5], ["Al", "2d", 0, 0.5, 0.5], ["Al", "2e", 0.25, 0, 0.8841], ["Al", "2f", 0.25, 0.5, 0.891]], "relaxed_in": "r²SCAN", "starting_structure": "a calculated one from the Alexandria database"}, "ground_state": {"method": "r²SCAN", "program": "dft", "energy_above_hull_meV_per_atom": 27, "magnetic_order": "none"}, "notes_on_the_results": {"notes": ["The free electrons' plasma energy is 6.58 eV (7.0 along a, 6.4 along b and 6.3 along c). The mean ε₁ first rises through zero at 1.27 eV, but with an ε₂ of 23 that is too damped to count as a plasmon. The lowest zero that is sharp, or has little loss, is the plasmon at 16.19 eV.", "Up to 8 eV, the mean ε₂ of the transitions between bands has a local peak of 42 at 1.8 eV. It is already over 1 at 0.3 eV, the lowest energy that is looked at, so no onset is given. A clear window, in which it stays under 1 just above the plasmon, is looked for only where the plasmon lies under 5 eV.", "At 633 nm, depending on the polarisation, it reflects 68% along a, 64% along b and 71% along c, a contrast of 7 points.", "Between 0.5 and 5 eV, a small sphere of it in water absorbs with its most prominent peak at 1.24 eV, where its cross-section for each volume is 6.7 μm² per μm³ and ε is −3.5 + 12i for the polarisation that absorbs most. By 5 eV that cross-section has risen further, to 89. The sphere's plasmon needs ε₁ near −3.5 and a small ε₂.", "From 1.50 eV to 1.93 eV, ε₁ is negative for one polarisation and positive for another, and that is the widest of several such stretches. But to count as hyperbolic it has to be larger in size than ε₂ in both, and no such range is 0.05 eV wide. Within that stretch it comes nearest at 1.73 eV, where ε is 3.7 + 45i along a, 9.1 + 38i along b and −10 + 46i along c."]}, "run_times": {"this_property": ["r²SCAN single point with independent-particle optics (16 atoms, 288 k-points, 144-point k-mesh for the optics, 163 bands, k·p interpolation between the k-points): 3.5 min on 4 vCPUs (AMD EPYC)."]}}